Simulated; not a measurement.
{"formula": "RbGa3Br8", "space_group": "C2/m", "property": "electric field gradients and quadrupole couplings", "method": {"name": "r²SCAN+rVV10", "program": "dft", "known_error": "In our tests on 74 crystals, 83 quadrupole couplings of various elements lay typically 10% from the measured ones, and within 25% four times in five, though small ones can be far off."}, "notes": ["The gradients are for atoms at rest. Vzz is the tensor's principal value of largest size. A coupling is the size of eQVzz/h, for the isotope's tabulated quadrupole moment Q (Stone, IAEA, INDC(NDS)-0833, 2021). A site's number counts its element's sites in the structure's order.", "The remaining notes are on the crystal's structure and ground state.", "The gap of a halide in r²SCAN+rVV10 is typically 25 to 35% too narrow, by our tests."], "caution": "Some of these results are doubtful; see the notes after them.", "values": {"sites": {"Rb": {"Vzz_1e21_V_per_m2": -3.86, "asymmetry": 0.81, "isotope": "87Rb", "quadrupole_coupling_size_MHz": 12.5, "highest_NQR_line_MHz": 6.89}, "Ga1": {"Vzz_1e21_V_per_m2": -1.69, "asymmetry": 0.26, "isotope": "69Ga", "quadrupole_coupling_size_MHz": 7.01, "highest_NQR_line_MHz": 3.54}, "Ga2": {"Vzz_1e21_V_per_m2": -1.65, "asymmetry": 0.06, "isotope": "69Ga", "quadrupole_coupling_size_MHz": 6.83, "highest_NQR_line_MHz": 3.42}, "Br1": {"Vzz_1e21_V_per_m2": 40.8, "asymmetry": 0.19, "Vzz_axis": "towards a neighbouring Ga", "isotope": "79Br", "quadrupole_coupling_size_MHz": 305, "highest_NQR_line_MHz": 153}, "Br2": {"Vzz_1e21_V_per_m2": 39.8, "asymmetry": 0.05, "Vzz_axis": "towards a neighbouring Ga", "isotope": "79Br", "quadrupole_coupling_size_MHz": 297, "highest_NQR_line_MHz": 148}, "Br3": {"Vzz_1e21_V_per_m2": 34.6, "asymmetry": 0.17, "Vzz_axis": "towards a neighbouring Ga", "isotope": "79Br", "quadrupole_coupling_size_MHz": 258, "highest_NQR_line_MHz": 130}}}, "structure": {"cell": {"a": 10.586, "b": 7.571, "c": 10.539, "beta": 94.78}, "sites": [["Rb", "2a", 0, 0, 0], ["Ga", "2c", 0, 0, 0.5], ["Ga", "4i", 0.4247, 0, 0.7362], ["Br", "4i", 0.2972, 0, 0.5457], ["Br", "4i", 0.3248, 0, 0.9257], ["Br", "8j", 0.0569, 0.2506, 0.738]], "relaxed_in": "r²SCAN+rVV10", "starting_structure": "a calculated one from the Alexandria database"}, "ground_state": {"method": "r²SCAN+rVV10", "program": "dft", "energy_above_hull_meV_per_atom": 48, "magnetic_order": "none"}, "notes_on_the_results": {"notes": ["By Löwdin's projections, Br1's p orbital along the axis of Vzz holds 1.53 electrons, and the two across it 1.89 each on average; Br2's p orbital along the axis of Vzz holds 1.56 electrons, and the two across it 1.92 each on average; Br3's p orbital along the axis of Vzz holds 1.57 electrons, and the two across it 1.89 each on average. These counts move charge from anions to cations, so they compare only between sites with like neighbours, and to about 0.03 electron. In our tests such counts followed large changes of a gradient, but not always those of about 10%.", "Where the asymmetry is near 1, Vzz's sign and axis say little."]}, "run_times": {"this_property": ["r²SCAN+rVV10 single point with electric field gradients (12 atoms, 96 k-points): 9 s on 16 vCPUs (Intel Xeon).", "r²SCAN+rVV10 single point (12 atoms, 96 k-points): 14 s on 16 vCPUs (Intel Xeon).", "Together these used 6.1 vCPU-minutes."]}}